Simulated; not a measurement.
{"series": "On bare rutile GeO₂(110), one Ge atom takes one acac after another", "what_changes": "their number", "about": "These values are gathered from the members' own records, and the series may have further members that aren't given here. A pair of members is compared in the methods that have both. The methods disagree on it if two put it in opposite orders, each by more than any stated margin, and it's otherwise too close to tell if one is within that margin. Signs are counted likewise. A percentage is null where the mean size is within the margin. Agreement between methods doesn't show that they're right.", "quantities": [{"quantity": "the energy to take up the last ligand from its acid, in eV", "methods_and_checks": ["A model of a step in thermal atomic layer etching. Materials and reagents are varied systematically, so this pair needn't be a known or workable etch. Each value is the energy of its equation's right side less the left, so a large positive one is a very unfavourable step. What isn't in square brackets is a gas. Each gas is the one written molecule, though some would condense or form dimers, as those of Al and Ga do strongly. Plane-wave PAW DFT, with no zero-point terms. Learned potentials proposed the structures, r²SCAN+rVV10 converged them, and any other method is a single point on those. RPBE has no dispersion term, so can put a state that dispersion binds, as it does a large adsorbed molecule, far too high. This sort missed our check against whether acetylacetone etches oxide powders continuously, a little or not at all, which tests only an order. Over 9 cases, the energy of an atom's whole removal from one flat face in r²SCAN+rVV10 put 7 of 20 like pairs (35%) in the measured order, where the mark was 75% and chance gives 50%. So these energies alone don't tell which oxides an acid etches. No other acid was tested. Split afterwards, 4 of 6 pairs of one valence were right, but only 3 of the other 14. The likely reason is that these energies lack the entropy of the gas that is used up, and so favour a metal that takes more ligands. With two or more ligands on the atom, one search alone can miss a far lower form. "], "members": [{"member": "1", "note": "[surface] + Hacac → [Ge with 1 acac, 1 H]. acac is acetylacetonate. Its own record lists a doubt.", "r²SCAN+rVV10": -2.69, "HSE06-D3(BJ)": -2.59, "rev-vdW-DF2": -2.12, "RPBE": -0.4, "ωB97M-V": -2.87}, {"member": "2", "note": "[Ge with 1 acac, 1 H] + Hacac → [Ge with 2 acac, 2 H]. With 2 acac, the Ge atom has moved 4.5 Å from its site, and is already partly removed. acac is acetylacetonate. By a learned potential, the surface with 2 acac on its Ge atom and 2 H on its O atoms is metastable by about 2.0 eV. Its own record lists a doubt.", "r²SCAN+rVV10": 0.1, "HSE06-D3(BJ)": 0.25, "rev-vdW-DF2": 0.08, "RPBE": 1.18, "ωB97M-V": 0.03}, {"member": "3", "note": "[Ge with 2 acac, 2 H] + Hacac → [Ge with 3 acac, 3 H]. With 2 acac, the Ge atom has moved 4.5 Å from its site, and is already partly removed. With 3 acac, the Ge atom has moved 4.5 Å from its site, and is already partly removed. acac is acetylacetonate. By a learned potential, the surface with 2 acac on its Ge atom and 2 H on its O atoms is metastable by about 2.0 eV. Its own record lists a doubt.", "r²SCAN+rVV10": -1.61, "HSE06-D3(BJ)": -1.44, "rev-vdW-DF2": -1.19, "RPBE": -0.05, "ωB97M-V": -1.63}, {"member": "4", "note": "[Ge with 3 acac, 3 H] + Hacac → [Ge with 4 acac, 4 H]. With 3 acac, the Ge atom has moved 4.5 Å from its site, and is already partly removed. With 4 acac, the Ge atom has moved 6.0 Å from its site, and is already partly removed. acac is acetylacetonate. Its own record lists a doubt.", "r²SCAN+rVV10": -0.43, "HSE06-D3(BJ)": -0.33, "rev-vdW-DF2": -0.03, "ωB97M-V": -0.67}]}]}